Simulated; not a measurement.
{"formula": "CaCr2O4", "space_group": "Cmcm", "property": "effective masses", "method": {"name": "r²SCAN+U without spin–orbit coupling or phonons, as the bare bands' conductivity masses, averaged over each edge's carriers at 300 K", "program": "The DFT code and BoltzTraP2 26.3.1"}, "notes": ["A carrier's mass is the harmonic mean over directions.", "The distance to the next band is the least at one k-point, among the states within 0.1 eV of the edge.", "The moments are held in their order, which a real crystal may have lost at 300 K. Another order, even of nearly the same energy, can halve or double a heavy mass.", "These masses can depend strongly on the U, and with the same U two codes differed by a quarter in one of our tests. Real carriers in such a crystal may hop as small polarons, which are left out.", "The remaining notes are on the crystal's structure and ground state.", "In our tests on oxides, the gap in r²SCAN with a U missed measured ones by 0.5 eV on average, and was about as often too wide as too narrow.", "r²SCAN+U can choose the wrong magnetic order, or give one to a crystal that really has none."], "caution": "Some of these results are doubtful; see the notes after them.", "values": {"electron_mass_mₑ": 4.0, "electron_masses_by_direction_mₑ": {"along a": 1.7, "along b": 13, "along c": 16}, "electron_density_of_states_mass_mₑ": 8.6, "effective_density_of_conduction_states_at_300_K_per_cm3": 6.3e+20, "distance_to_the_next_conduction_band_of_its_spin_eV": 0.0, "hole_mass_mₑ": 6.4, "hole_masses_by_direction_mₑ": {"along a": 4.8, "along c": 7.2, "along b": 8.1}, "hole_density_of_states_mass_mₑ": 7.6, "effective_density_of_valence_states_at_300_K_per_cm3": 5.3e+20, "distance_to_the_next_valence_band_of_its_spin_eV": 0.0}, "structure": {"cell": {"a": 3, "b": 9.673, "c": 9.951}, "sites": [["Ca", "4c", 0, 0.1125, 0.25], ["Cr", "8f", 0, 0.3662, 0.0684], ["O", "4a", 0, 0, 0], ["O", "4c", 0, 0.4402, 0.25], ["O", "8f", 0, 0.264, 0.6061]], "relaxed_in": "r²SCAN+U (U = 1 eV on Cr)", "starting_structure": "a calculated one from the Alexandria database"}, "ground_state": {"method": "r²SCAN+U", "program": "dft", "energy_above_hull_meV_per_atom": 53, "magnetic_order": "antiferromagnetic"}, "notes_on_the_results": {"notes": ["The magnetic cell is twice as large as the crystal's primitive cell. That folds the bands, so the next band can be the same one, brought from another wavevector.", "The remaining notes are on the crystal's structure and ground state.", "The crystal lies 53 meV per atom above another structure of this formula, a measured one (COD 2002210) in space group Pnma."], "on_the_method": {"known_error": "We have no test on magnets or on bands as narrow as its electrons' and holes', whose masses depend strongly on the functional and the U, and whose real carriers often hop as small polarons."}}, "run_times": {"this_property": ["r²SCAN+U single point with band energies, 7 runs (28 atoms, 144 k-points, spin-polarised): from 23 s (bands at 1 k-point) to 85 s (bands at 246 k-points) on 16 vCPUs, summing to 5.7 min.", "BoltzTraP2, band interpolation and Boltzmann transport (28 atoms, 34 bands, 544 irreducible k-points): 45 s on 4 vCPUs (AMD EPYC).", "Together these used 94 vCPU-minutes."]}}